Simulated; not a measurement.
{"formula": "CsPbPuS3", "space_group": "P2_1/m", "property": "effective masses", "method": {"name": "r²SCAN+rVV10 without spin–orbit coupling or phonons, as the bare bands' conductivity masses, averaged over each edge's carriers at 300 K", "program": "The DFT code and BoltzTraP2 26.3.1", "known_error": "We have no test on magnets or on bands as narrow as its electrons', whose masses depend strongly on the functional, and whose real carriers often hop as small polarons."}, "notes": ["A carrier's mass is the harmonic mean over directions.", "The distance to the next band is the least at one k-point, among the states within 0.1 eV of the edge.", "A density-of-states mass is that of one band with both spins which would hold as many carriers.", "The moments are held in their order, which a real crystal may have lost at 300 K. Another order, even of nearly the same energy, can halve or double a heavy mass.", "In reality an actinide's 5f bands are much changed by spin–orbit coupling and by correlation, which are left out, so the figures for any edge that is made of them are only a rough guide.", "Coordinates of k are in the reciprocal axes of the conventional cell.", "The remaining notes are on the crystal's structure and ground state.", "A partly filled 5f shell has several states in r²SCAN, and a calculation can end in one that is up to 0.1 eV per atom above the lowest, with another gap and another ranking of the magnetic orders.", "r²SCAN puts the filled 5f levels of plutonium too high and the empty ones too low, so the real gap may be much wider than r²SCAN's.", "The ground state's two gaps alone don't show whether spin–orbit coupling has inverted the bands.", "With spin–orbit coupling a gap in r²SCAN+rVV10 is usually too narrow, unless the bands are inverted, so it needn't be nearer the real one than the gap without.", "r²SCAN+rVV10 can choose the wrong magnetic order, or give one to a crystal that really has none."], "caution": "Some of these results are doubtful; see the notes after them.", "structure": {"cell": {"a": 8.194, "b": 4.119, "c": 12.009, "beta": 114.69}, "sites": [["Cs", "2e", 0.0952, 0.25, 0.1695], ["Pb", "2e", 0.2476, 0.25, 0.5262], ["Pu", "2e", 0.5979, 0.25, 0.1632], ["S", "2e", 0.1507, 0.25, 0.7177], ["S", "2e", 0.6513, 0.25, 0.9464], ["S", "2e", 0.5258, 0.25, 0.3708]], "relaxed_in": "r²SCAN+rVV10", "starting_structure": "a calculated one from the Alexandria database"}, "values": {"electron_mass_mₑ": 9.9, "electron_masses_by_direction_mₑ": {"along b": 3.9, "at 18° from [10−1]": 40, "at 6° from [101]": 48}, "electron_density_of_states_mass_mₑ": 9.5, "effective_density_of_conduction_states_at_300_K_per_cm3": 7.3e+20, "conduction_bottom_at": "zone-boundary point k = (0.5, 0.5, −0.5)", "distance_to_the_next_conduction_band_of_its_spin_eV": 0.0, "distance_to_the_conduction_bottom_of_the_other_spin_eV": 0.52, "hole_mass_mₑ": 1.4, "hole_masses_by_direction_mₑ": {"along b": 0.48, "at 16° from [10−1]": 18, "at 7° from [101]": 44}, "hole_density_of_states_mass_mₑ": 2.2, "effective_density_of_valence_states_at_300_K_per_cm3": 8.1e+19, "valence_top_at": "Γ", "distance_to_the_next_valence_band_of_its_spin_eV": 0.19, "distance_to_the_valence_top_of_the_other_spin_eV": 1.53}, "ground_state": {"method": "r²SCAN+rVV10", "program": "dft", "energy_above_hull_meV_per_atom": 54, "magnetic_order": "ferromagnetic", "kind_of_order_is_decided_in_this_method": false}, "notes_on_the_results": {"notes": ["Two bands of one spin meet at the conduction bottom, to within 5 meV.", "HSE06 puts the conduction bottom at zone-boundary point k = (0.5, 0, −0.5), so the electrons' masses may differ from these.", "The gap of these bands, 0.64 eV, is well under HSE06's, 1.96, so their edges may be other states than the real ones, or have other shapes.", "The remaining notes are on the crystal's structure and ground state.", "The crystal's relaxation moved far from the starting structure.", "The ground state's moments on plutonium are the spins alone, without the orbital moments that spin–orbit coupling brings. The real moments on plutonium, and their order, may be quite different, or they may vanish.", "The magnetic order is undecided, since the lowest states are too close to rank with confidence."]}, "run_times": {"this_property": ["r²SCAN+rVV10 single point with band energies, 7 runs (12 atoms, 192 k-points, spin-polarised): from 50 s (bands at 44 k-points) to 4.7 min (bands at 292 k-points) on 16 vCPUs, summing to 22 min.", "BoltzTraP2, band interpolation and Boltzmann transport (12 atoms, 10 bands, 811 irreducible k-points): 21 s on 4 vCPUs (Intel Xeon).", "Together these used 5.8 vCPU-hours."]}}